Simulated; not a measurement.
{"formula": "C7H5NdO7S", "space_group": "P-1", "property": "Bader charges", "method": {"name": "r²SCAN+rVV10, with Bader's analysis of the density", "program": "our DFT code", "known_error": "In our tests on ten compounds of lanthanides with 4f in the core, our DFT code's charge on the lanthanide was 0.03 to 0.08 e higher than VASP's, and no other element's differed by more."}, "notes": ["Sites are numbered by element in the order of the structure's list, and are given only where an element's atoms differ by 0.05 e or more.", "A Bader charge is not an oxidation state: in a salt it's usually smaller, and in an alloy it also counts how the atoms share the space.", "Our own script averages the atoms' charges, and gives any maximum of the density on a bond between two like atoms of a non-metal or metalloid to those atoms.", "The remaining notes are on the crystal's structure and ground state.", "Nd is calculated as trivalent, with its 4f electrons held in the core, so their moment and levels are left out. Its PAW file is pslibrary's, regenerated with an added f projector that was set by agreement with VASP.", "The gap in r²SCAN+rVV10 is usually too narrow, but the 4f levels that are left out, above all Pr's and Tb's, can really lie inside a wide gap, and make the real one narrower still."], "structure": {"cell": {"a": 5.983, "b": 8.151, "c": 9.966, "alpha": 111.59, "beta": 95.44, "gamma": 93.06}, "sites": [["Nd", "2i", 0.2369, 0.3523, 0.0328], ["H", "2i", 0.33, 0.9323, 0.6093], ["H", "2i", 0.3387, 0.328, 0.4574], ["H", "2i", 0.3444, 0.8071, 0.3425], ["H", "2i", 0.3049, 0.7909, 0.9146], ["H", "2i", 0.4001, 0.9069, 0.073], ["C", "2i", 0.005, 0.1903, 0.4085], ["C", "2i", 0.0139, 0.6697, 0.2912], ["C", "2i", 0.1886, 0.8474, 0.5362], ["C", "2i", 0.1816, 0.3648, 0.6495], ["C", "2i", 0.188, 0.2986, 0.5002], ["C", "2i", 0.1973, 0.777, 0.3877], ["C", "2i", 0.3912, 0.455, 0.7441], ["O", "2i", 0.0202, 0.7677, 0.8399], ["O", "2i", 0.0267, 0.5998, 0.1487], ["O", "2i", 0.1401, 0.0558, 0.8416], ["O", "2i", 0.2625, 0.0542, 0.2092], ["O", "2i", 0.4375, 0.4205, 0.8596], ["O", "2i", 0.4373, 0.813, 0.986], ["O", "2i", 0.4725, 0.445, 0.2848], ["S", "2i", 0.0312, 0.0963, 0.2232]], "relaxed_in": "r²SCAN+rVV10", "starting_structure": "a measured one from the Crystallography Open Database"}, "values": {"mean_charges_e": {"Nd": 2.36, "H": 0.32, "C": 0.3, "O": -1.34, "S": 3.34}, "charges_of_unlike_sites_e": {"H1": 0.09, "H2": 0.14, "H3": 0.07, "H4": 0.64, "H5": 0.65, "C1": -0.19, "C2": 0.67, "C3": 0.0, "C4": -0.01, "C5": 0.0, "C6": 0.0, "C7": 1.66, "O1": -1.42, "O2": -1.31, "O3": -1.43, "O4": -1.4, "O5": -1.3, "O6": -1.28, "O7": -1.26}, "mean_basin_volumes_Å3": {"Nd": 16.2, "H": 4.6, "C": 9.7, "O": 15.8, "S": 5.2}}, "ground_state": {"method": "r²SCAN+rVV10", "program": "our DFT code", "energy_above_hull_meV_per_atom": 161, "magnetic_order_without_4f_moments": "none"}, "run_times": {"this_property": ["Our DFT code, r²SCAN+rVV10 single point with Bader charges (42 atoms, 105 k-points): 54 s on 16 vCPUs (AMD EPYC)."]}}